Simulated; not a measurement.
{"material": "amorphous Y₀.₆Mg₀.₄O₁.₃ on 4H-SiC", "family": "amorphous insulators on GaN and silicon carbide", "design": {"channel": "4H-SiC", "host": "Y", "guest": "Mg", "share": 0.4, "nitrogen": 0}, "what": "one cell of amorphous Y₀.₆Mg₀.₄O₁.₃", "formula": "Mg19Y28O61", "method": "Quenched from the melt with the learned potential PET-MAD, which also gave the vibrations, and relaxed with its cell in r²SCAN (our DFT code). The gap with vibrations is from one snapshot, so its difference from the gap at rest is noisy. A gap is at Γ. It passes over one filled level for every 20 anions, and up to as many empty ones that are spread over fewer than ten atoms. The optical permittivity is from r²SCAN in VASP.", "check_against_measurements": {"summary": "Barriers for holes were compared with 18 photoemission values from three groups, mostly of simple oxides on GaN. A change of insulator within one group's values was 0.63 eV off, against 1.03 eV for predicting no change, but among the metal oxides alone it was hardly better than predicting no change. Barriers for electrons failed the same check (1.6 eV off, no better than no change), and oxynitrides, the interface's own dipole and the other properties are unchecked.", "properties": {"barrier for holes": {"bar": "missed, with an error in a change of 0.63 eV, where 0.5 was allowed and predicting no change gives 1.03", "least_change_taken_as_resolved": "0.65 eV"}}, "failed": {"barrier for electrons": "an error in a change of 1.63 eV, against a bar of 0.50 and 1.60 for predicting no change"}}, "known_limit": "Against 12 measured cases on GaN and SiC, ten of this method's conduction edges were within about 0.8 eV, as often high as low. MgO's was about 3 eV too low, and that of an oxide of Al and Ti 1.5 eV too high. So a change in the barrier for electrons between insulators was no better than predicting none.", "caveats": ["By our own rule, a cell is partly crystallised if its cations' strongest Bragg peak is over half a perfect crystal's. Glassy ones have 0.15 to 0.4 of it, and some lie between.", "The hybrid's gaps of these glasses can miss those of real films by about 2 eV either way. Silica's is 9.9 eV against a measured 8.9 (Afanas'ev and Stesmans, 2000), and MgO's barriers on GaN are 2.3 eV for holes and 0.1 for electrons, against a measured 1.2 and 2.8 (Supardan and colleagues, 2019)."], "quench_ps": 13.8, "partly_crystallised": false, "density_g_cm3": 4.313, "optical_permittivity_zz": 3.493, "gap_ev": {"r2scan": 4.023, "hse06": 4.987, "dielectric_dependent_pbe0": 6.046, "dielectric_dependent_pbe0_with_vibrations": 5.596}, "cations": {"Mg": {"anions_around": 4.421, "median_bond_angstrom": 2.008}, "Y": {"anions_around": 6.214, "median_bond_angstrom": 2.281}}, "largest_force_left_ev_angstrom": 0.028, "structure_from_learned_potential": {"lattice_angstrom": [[11.516, 0.0, 0.0], [0.0, 11.516, 0.0], [0.0, 0.0, 11.516]], "sites_fractional": [["Y", 0.5769, 0.3683, 0.741], ["O", 0.8836, 0.0428, 0.2481], ["O", 0.6083, 0.1051, 0.2943], ["Y", 0.9456, 0.1834, 0.3774], ["Mg", 0.2924, 0.8682, 0.1536], ["Y", 0.3501, 0.622, 0.0259], ["O", 0.1329, 0.9124, 0.2257], ["Y", 0.9553, 0.7376, 0.4762], ["Mg", 0.9138, 0.386, 0.1186], ["O", 0.018, 0.2401, 0.1905], ["Mg", 0.4578, 0.5074, 0.3049], ["O", 0.6795, 0.4425, 0.8945], ["Y", 0.7315, 0.9616, 0.346], ["Mg", 0.7422, 0.4498, 0.5139], ["Mg", 0.7327, 0.2935, 0.9591], ["Mg", 0.7947, 0.9662, 0.6265], ["Y", 0.4485, 0.8398, 0.802], ["Y", 0.1993, 0.9549, 0.3863], ["Mg", 0.5889, 0.2438, 0.4095], ["O", 0.5072, 0.9719, 0.9217], ["O", 0.7302, 0.6867, 0.0332], ["O", 0.3715, 0.9436, 0.6297], ["O", 0.819, 0.5957, 0.4599], ["Y", 0.4178, 0.0994, 0.2569], ["O", 0.53, 0.3512, 0.2808], ["O", 0.7252, 0.8754, 0.8887], ["Mg", 0.406, 0.3323, 0.1583], ["O", 0.9824, 0.5792, 0.9219], ["O", 0.7177, 0.1226, 0.016], ["O", 0.5027, 0.6905, 0.9156], ["O", 0.4365, 0.209, 0.8111], ["O", 0.6138, 0.514, 0.603], ["O", 0.2748, 0.2394, 0.2319], ["O", 0.0296, 0.0587, 0.9897], ["Y", 0.891, 0.1379, 0.0884], ["O", 0.7499, 0.3255, 0.4014], ["Y", 0.7884, 0.2124, 0.6249], ["O", 0.8517, 0.5171, 0.209], ["O", 0.604, 0.5918, 0.276], ["Mg", 0.9281, 0.5109, 0.3565], ["O", 0.0785, 0.4103, 0.7693], ["Y", 0.2825, 0.3322, 0.7955], ["O", 0.9137, 0.3121, 0.9498], ["Y", 0.4358, 0.5909, 0.6106], ["Y", 0.6755, 0.0508, 0.8457], ["Y", 0.7589, 0.6824, 0.2203], ["O", 0.4104, 0.4519, 0.7309], ["Y", 0.597, 0.8312, 0.0323], ["O", 0.7724, 0.6325, 0.783], ["Mg", 0.6967, 0.4165, 0.2563], ["O", 0.3687, 0.9203, 0.3088], ["O", 0.9648, 0.8066, 0.062], ["Mg", 0.9682, 0.8979, 0.2071], ["O", 0.5926, 0.2541, 0.5847], ["O", 0.5339, 0.7456, 0.6575], ["Y", 0.8646, 0.4635, 0.8192], ["O", 0.3963, 0.6273, 0.4189], ["O", 0.3479, 0.4904, 0.1706], ["O", 0.0529, 0.5882, 0.5835], ["O", 0.179, 0.2534, 0.9395], ["O", 0.816, 0.0709, 0.4885], ["O", 0.1336, 0.1271, 0.4319], ["Mg", 0.1327, 0.1333, 0.6008], ["O", 0.2659, 0.6727, 0.6493], ["O", 0.0683, 0.611, 0.3205], ["O", 0.1336, 0.8193, 0.4949], ["Y", 0.1916, 0.8646, 0.6819], ["O", 0.275, 0.8321, 0.8507], ["Mg", 0.6339, 0.1899, 0.1493], ["Y", 0.5003, 0.765, 0.3119], ["Y", 0.1504, 0.3827, 0.2621], ["Y", 0.2036, 0.6186, 0.4616], ["O", 0.6502, 0.8473, 0.2111], ["O", 0.4744, 0.1933, 0.0913], ["Mg", 0.4064, 0.1043, 0.9614], ["Y", 0.4443, 0.1315, 0.6309], ["O", 0.7091, 0.2403, 0.7971], ["Mg", 0.1672, 0.155, 0.0834], ["O", 0.8518, 0.0666, 0.7511], ["Mg", 0.5259, 0.8917, 0.5694], ["O", 0.7573, 0.3077, 0.135], ["O", 0.2819, 0.0207, 0.0612], ["O", 0.1282, 0.0353, 0.7352], ["Mg", 0.0973, 0.4097, 0.9499], ["Y", 0.0098, 0.1543, 0.8212], ["O", 0.6203, 0.8365, 0.4471], ["Mg", 0.278, 0.2587, 0.4519], ["O", 0.9887, 0.2148, 0.6161], ["O", 0.2024, 0.7362, 0.0687], ["Y", 0.1303, 0.8905, 0.9636], ["O", 0.0014, 0.366, 0.3932], ["O", 0.0731, 0.4562, 0.1102], ["O", 0.2274, 0.4247, 0.443], ["O", 0.051, 0.7908, 0.81], ["Y", 0.0415, 0.3954, 0.5818], ["O", 0.4321, 0.7681, 0.1329], ["O", 0.8472, 0.8139, 0.6019], ["O", 0.4162, 0.1624, 0.4378], ["Y", 0.7098, 0.6859, 0.6105], ["Y", 0.8711, 0.7583, 0.8958], ["Mg", 0.6501, 0.6056, 0.9072], ["O", 0.2392, 0.5135, 0.907], ["O", 0.6137, 0.0058, 0.6607], ["O", 0.2633, 0.2381, 0.624], ["Y", 0.1295, 0.609, 0.7807], ["O", 0.8754, 0.8091, 0.3174], ["O", 0.8475, 0.4012, 0.6394], ["Y", 0.0488, 0.6414, 0.1211]]}, "structure_after_r2scan": {"lattice_angstrom": [[11.445, 0.124, -0.008], [0.124, 11.57, 0.066], [-0.008, 0.066, 11.42]], "sites_fractional": [["Y", 0.5771, 0.3652, 0.7438], ["O", 0.8924, 0.0393, 0.2508], ["O", 0.6102, 0.1035, 0.29], ["Y", 0.9551, 0.1786, 0.3781], ["Mg", 0.2928, 0.8696, 0.1592], ["Y", 0.3544, 0.6261, 0.0234], ["O", 0.1412, 0.9042, 0.2408], ["Y", 0.9499, 0.7395, 0.485], ["Mg", 0.9144, 0.3843, 0.1206], ["O", 0.0249, 0.2382, 0.1917], ["Mg", 0.4594, 0.5096, 0.304], ["O", 0.6795, 0.442, 0.8979], ["Y", 0.7349, 0.9614, 0.3422], ["Mg", 0.7446, 0.4557, 0.5141], ["Mg", 0.7414, 0.2937, 0.9591], ["Mg", 0.769, 0.9603, 0.6226], ["Y", 0.4716, 0.8489, 0.8037], ["Y", 0.2138, 0.9502, 0.4023], ["Mg", 0.5854, 0.2416, 0.409], ["O", 0.5052, 0.9811, 0.937], ["O", 0.7373, 0.691, 0.0326], ["O", 0.3381, 0.9577, 0.5856], ["O", 0.8153, 0.6007, 0.4569], ["Y", 0.4178, 0.0975, 0.252], ["O", 0.5327, 0.355, 0.2812], ["O", 0.7035, 0.8715, 0.8716], ["Mg", 0.4041, 0.3356, 0.1603], ["O", 0.9747, 0.5859, 0.9149], ["O", 0.7254, 0.1212, 0.0124], ["O", 0.5066, 0.6933, 0.9157], ["O", 0.445, 0.2088, 0.8099], ["O", 0.612, 0.5137, 0.6055], ["O", 0.278, 0.2472, 0.2465], ["O", 0.0373, 0.0665, 0.9864], ["Y", 0.898, 0.1368, 0.0918], ["O", 0.7482, 0.3207, 0.4137], ["Y", 0.7871, 0.2172, 0.611], ["O", 0.8454, 0.5075, 0.2163], ["O", 0.6055, 0.5932, 0.2778], ["Mg", 0.9326, 0.5128, 0.3596], ["O", 0.0861, 0.4054, 0.7717], ["Y", 0.285, 0.3313, 0.7985], ["O", 0.9204, 0.3125, 0.9495], ["Y", 0.429, 0.5884, 0.6128], ["Y", 0.6626, 0.0588, 0.8459], ["Y", 0.7639, 0.6791, 0.2234], ["O", 0.4095, 0.4529, 0.7397], ["Y", 0.596, 0.8323, 0.0367], ["O", 0.7675, 0.6328, 0.7798], ["Mg", 0.7, 0.411, 0.2601], ["O", 0.3803, 0.918, 0.3155], ["O", 0.9679, 0.8139, 0.0547], ["Mg", 0.9783, 0.8917, 0.2113], ["O", 0.5885, 0.2481, 0.5886], ["O", 0.5154, 0.7485, 0.6464], ["Y", 0.8636, 0.4639, 0.8142], ["O", 0.3943, 0.6273, 0.4189], ["O", 0.3456, 0.4949, 0.1713], ["O", 0.0477, 0.5802, 0.5759], ["O", 0.2164, 0.2621, 0.9627], ["O", 0.8076, 0.0665, 0.4887], ["O", 0.1377, 0.1227, 0.4354], ["Mg", 0.1402, 0.1257, 0.607], ["O", 0.2579, 0.668, 0.65], ["O", 0.0732, 0.6015, 0.3078], ["O", 0.1283, 0.8127, 0.4956], ["Y", 0.1943, 0.8584, 0.6803], ["O", 0.292, 0.8554, 0.8428], ["Mg", 0.636, 0.1889, 0.1457], ["Y", 0.5051, 0.7624, 0.3137], ["Y", 0.1513, 0.3941, 0.262], ["Y", 0.1993, 0.6189, 0.4564], ["O", 0.6523, 0.8443, 0.2139], ["O", 0.4761, 0.2003, 0.0914], ["Mg", 0.3979, 0.1145, 0.9672], ["Y", 0.4372, 0.1335, 0.6273], ["O", 0.7239, 0.2441, 0.7941], ["Mg", 0.1706, 0.1601, 0.0948], ["O", 0.8351, 0.0541, 0.7443], ["Mg", 0.4989, 0.8938, 0.5516], ["O", 0.7625, 0.3012, 0.1375], ["O", 0.2896, 0.0296, 0.0828], ["O", 0.1198, 0.0283, 0.7433], ["Mg", 0.1023, 0.3997, 0.9532], ["Y", 0.9837, 0.1419, 0.8103], ["O", 0.6244, 0.8402, 0.4539], ["Mg", 0.2761, 0.2545, 0.4415], ["O", 0.9893, 0.2075, 0.6154], ["O", 0.2074, 0.7451, 0.059], ["Y", 0.1345, 0.898, 0.9517], ["O", 0.0022, 0.3626, 0.393], ["O", 0.0672, 0.4568, 0.1062], ["O", 0.2257, 0.4245, 0.4482], ["O", 0.0579, 0.7888, 0.8089], ["Y", 0.0545, 0.3869, 0.5801], ["O", 0.4339, 0.7665, 0.1356], ["O", 0.8396, 0.8112, 0.6126], ["O", 0.4205, 0.1631, 0.435], ["Y", 0.6977, 0.6902, 0.6056], ["Y", 0.8664, 0.7634, 0.8854], ["Mg", 0.6544, 0.6062, 0.9105], ["O", 0.2322, 0.5228, 0.9148], ["O", 0.5784, 0.9914, 0.6698], ["O", 0.2592, 0.2406, 0.6245], ["Y", 0.1243, 0.6034, 0.7786], ["O", 0.8777, 0.8066, 0.3188], ["O", 0.8543, 0.4013, 0.6353], ["Y", 0.0561, 0.6435, 0.1007]]}, "run_times": ["r²SCAN and HSE06 on the channel's crystal in our DFT code (8 atoms): 8 s on 16 vCPUs (Intel Xeon).", "melt, quench and vibrations of the glass with PET-MAD, 6 runs (108 atoms): 1,832 to 1,926 s each on 4 vCPUs (AMD EPYC).", "r²SCAN relaxation of the glass in our DFT code, 6 runs (108 atoms): 109 to 269 s each on 16 vCPUs (AMD EPYC, Intel Xeon).", "levels of the glass in our DFT code, once with HSE06 and twice with dielectric-dependent PBE0, 6 runs (108 atoms): 342 to 834 s each on 16 vCPUs (AMD EPYC, Intel Xeon).", "melt and quench of the insulator on the channel with PET-MAD, 10 runs (279 atoms): 917 to 1,557 s each on 16 vCPUs (AMD EPYC, Intel Xeon).", "r²SCAN relaxation of the stack in our DFT code, 10 runs (375 atoms): 253 to 888 s each on 16 vCPUs (AMD EPYC, Intel Xeon)."]}